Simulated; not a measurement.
{"formula": "SrPdSn2", "space_group": "R-3m", "property": "relaxed structure and formation energy", "method": {"name": "r²SCAN", "program": "dft", "known_error": "On alloys and other crystals with few anions or none in our tests, it missed measured formation enthalpies by 0.05 eV per atom and volumes by 1.5% on average. Its competing phases and elements may have used any of our builds. Put on one zero, their energies agreed within 0.13 meV per atom in nine of ten, but about one magnetic run in fifty ended in another state."}, "notes": ["A learned potential took the relaxation's first steps, and DFT finished it. No distortion of lower symmetry was looked for, except any that an order of spins or orbitals brings, so the crystal may be unstable against one.", "The values with spin–orbit coupling rest on a further run, with no atom moved. All the others leave it out.", "The hull is built from a list of measured and predicted phases of these elements, in the same method. Most of those were relaxed by a learned potential and then loosely by DFT, which in a few left the potential's cell as it was.", "In our tests the cohesive energies of 22 transition metals missed by 0.4 eV per atom on average, and a compound carries its elements' errors in proportion.", "The states at the Fermi level are averaged over about 0.1 eV.", "The formation energy is relative to fcc Sr (ferromagnetic in r²SCAN, unlike the real metal; the moments lower that metal by about 8 meV per Sr atom), fcc Pd (ferromagnetic in r²SCAN, unlike the real metal; the moments lower that metal by about 10 meV per Pd atom) and grey Sn.", "r²SCAN puts grey tin, the reference for Sn, about 0.1 eV per atom too far below white tin, the metal (against the real difference in Mehl et al., arXiv:2010.07168). So a metal's formation energy can be about 0.1 eV too high for each Sn atom, as our fit to measured intermetallics also finds, with a wide scatter. That changes its energy above the hull only where elemental Sn is a competing phase."], "values": {"formation_energy_eV_per_atom": -0.694, "energy_above_hull_meV_per_atom": 22, "cohesive_energy_eV_per_atom": 3.8, "band_gap_eV": 0.0, "states_at_fermi_level_per_eV_per_atom": 0.3, "unenhanced_sommerfeld_coefficient_mJ_per_K2_per_mol_of_atoms": 0.7, "density_g_per_cm3": 6.73, "volume_Å3_per_atom": 26.62, "magnetic_order": "none", "formation_energy_with_spin_orbit_eV_per_atom": -0.691, "band_gap_with_spin_orbit_eV": 0.0, "states_at_fermi_level_with_spin_orbit_per_eV_per_atom": 0.3, "dimensions_of_bonding": 3, "is_polar": false, "nearest_neighbours_Å": {"Pd–Sn": 2.75, "Sr–Sn": 3.37}, "neighbours": {"Sr": "6 Sn at 3.37 Å [octahedron, angles 84 to 96°; 2 more Sn at 3.88 Å]", "Pd": "6 Sn at 2.75 Å", "Sn": "3 Pd at 2.75 Å, 3 Sn at 3.14 Å and 3 Sr at 3.37 Å [1 more Sr at 3.88 Å]"}, "shortest_distances_of_other_pairs_Å": {"Sr–Pd": 3.98}, "lowest_mixture_of_other_formulas": [{"formula": "Sr2Pd3Sn5", "space_group": "Ibam", "share_of_atoms": 0.833, "formation_energy_eV_per_atom": -0.682, "structure_is_from": "OQMD"}, {"formula": "SrSn", "space_group": "Cmcm", "share_of_atoms": 0.167, "formation_energy_eV_per_atom": -0.795, "structure_is_from": "the Materials Project"}], "energy_above_that_mixture_meV_per_atom": 7}, "structure": {"cell": {"a": 4.524, "c": 18.022}, "sites": [["Sr", "3a", 0, 0, 0], ["Pd", "3b", 0, 0, 0.5], ["Sn", "6c", 0, 0, 0.2152]], "relaxed_in": "r²SCAN", "before_relaxation": {"source": "a calculated one from the Alexandria database", "space_group": "R-3m", "cell": {"a": 4.55, "c": 18.081}, "sites": [["Sr", "3a", 0, 0, 0], ["Pd", "3b", 0, 0, 0.5], ["Sn", "6c", 0, 0, 0.2165]]}}, "notes_on_the_results": {"notes": ["The crystal lies 22 meV per atom above another structure of this formula, one built by analogy with a form of SrNiSn₂, in space group Cmcm. That structure has a formation energy of −0.716 eV per atom and 26.3 Å³ per atom, and is listed with 8 atoms in its primitive cell. On its own mesh of k-points, that structure's gap is zero in r²SCAN.", "No moments survive from a start with parallel spins.", "Its electrons could fill whole bands, but these overlap the next by at least 1.88 eV."]}, "run_times": {"relaxation_and_ground_state": ["The learned potential PET-MAD, first guess at the structure, which DFT may not use (4 atoms): 10 s on 4 vCPUs (AMD EPYC).", "r²SCAN single point, 3 runs (4 atoms): from 6 s (320 k-points, spin-polarised, light settings) to 9 s (108 k-points, spin-polarised) on 4 vCPUs, summing to 22 s.", "r²SCAN relaxation (4 atoms, 320 k-points, 5 steps): 14 s on 4 vCPUs (Intel Xeon).", "r²SCAN relaxation (4 atoms, 2,646 k-points, 5 steps): 12 s on 16 vCPUs (AMD EPYC).", "r²SCAN single point with band energies (4 atoms, 500 k-points, bands at 278 k-points): 18 s on 4 vCPUs (Intel Xeon).", "r²SCAN single point with density of states (4 atoms, 1,600 k-points): 17 s on 4 vCPUs (AMD EPYC).", "r²SCAN+SOC single point with density of states (4 atoms, 1,600 k-points): 16 s on 16 vCPUs (Intel Xeon).", "Together these used 13 vCPU-minutes."]}}